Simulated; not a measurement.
{"formula": "LiSr2SiO4F", "space_group": "P2_1/m", "property": "electric field gradients and quadrupole couplings", "method": {"name": "r²SCAN", "program": "dft", "known_error": "In our tests on 74 crystals, 83 quadrupole couplings of various elements lay typically 10% from the measured ones, and within 25% four times in five, though small ones can be far off."}, "notes": ["The gradients are for atoms at rest. Vzz is the tensor's principal value of largest size. A coupling is the size of eQVzz/h, for the isotope's tabulated quadrupole moment Q (Stone, IAEA, INDC(NDS)-0833, 2021). A site's number counts its element's sites in the structure's order.", "The remaining notes are on the crystal's structure and ground state.", "The gap in r²SCAN is typically 20 to 30% too narrow, by our tests."], "values": {"sites": {"Li": {"Vzz_1e21_V_per_m2": 0.164, "asymmetry": 0.58, "Vzz_axis": "at 28° to its shortest bond (to O)", "isotope": "7Li", "quadrupole_coupling_size_MHz": 0.158, "highest_NQR_line_MHz": 0.084}, "Sr1": {"Vzz_1e21_V_per_m2": -5.63, "asymmetry": 0.03, "isotope": "87Sr", "quadrupole_coupling_size_MHz": 41.5, "highest_NQR_line_MHz": 6.92}, "Sr2": {"Vzz_1e21_V_per_m2": -5.02, "asymmetry": 0.43, "isotope": "87Sr", "quadrupole_coupling_size_MHz": 37.0, "highest_NQR_line_MHz": 6.08}, "Si": {"Vzz_1e21_V_per_m2": -1.35, "asymmetry": 0.28}, "O1": {"Vzz_1e21_V_per_m2": 3.17, "asymmetry": 0.0, "isotope": "17O", "quadrupole_coupling_size_MHz": 1.96, "highest_NQR_line_MHz": 0.588}, "O2": {"Vzz_1e21_V_per_m2": 2.7, "asymmetry": 0.11, "isotope": "17O", "quadrupole_coupling_size_MHz": 1.67, "highest_NQR_line_MHz": 0.501}, "O3": {"Vzz_1e21_V_per_m2": 2.99, "asymmetry": 0.1, "isotope": "17O", "quadrupole_coupling_size_MHz": 1.85, "highest_NQR_line_MHz": 0.554}, "F": {"Vzz_1e21_V_per_m2": -1.75, "asymmetry": 0.5}}}, "structure": {"cell": {"a": 6.547, "b": 5.402, "c": 6.936, "beta": 112.52}, "sites": [["Li", "2e", 0.148, 0.25, 0.8813], ["Sr", "2e", 0.1601, 0.25, 0.3732], ["Sr", "2e", 0.6355, 0.25, 0.8996], ["Si", "2e", 0.6546, 0.25, 0.3347], ["O", "2e", 0.4032, 0.25, 0.1563], ["O", "2e", 0.6601, 0.25, 0.5693], ["O", "4f", 0.2233, 0.5069, 0.7115], ["F", "2a", 0, 0, 0]], "relaxed_in": "r²SCAN", "starting_structure": "a calculated one from the Materials Project"}, "ground_state": {"method": "r²SCAN", "program": "dft", "energy_above_hull_meV_per_atom": 5, "magnetic_order": "none"}, "run_times": {"this_property": ["r²SCAN single point with electric field gradients (18 atoms, 180 k-points): 8 s on 16 vCPUs (AMD EPYC)."]}}